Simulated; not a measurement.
{"formula": "Ca11InSb9", "space_group": "Iba2", "property": "Mössbauer parameters", "of": {"nucleus": "121Sb"}, "method": {"name": "r²SCAN+rVV10", "program": "dft", "known_error": "In our tests its isomer shifts missed 16 measured ones by 0.5 mm/s on average, and its quadrupole couplings missed 83 measured ones of various elements, three of them Sb's, by 10% in the median."}, "notes": ["The parameters are for atoms at rest. Velocities are for the γ ray of 37.13 keV. The coupling is eQVzz, for the ground level's tabulated quadrupole moment Q of −543 mb (Stone, IAEA, INDC(NDS)-0833, 2021). A site's number counts its element's sites in the structure's order.", "The isomer shift is against InSb, from the density at the nucleus by a straight line that is fitted to the measured shifts of 16 sites. In our tests that line put InSb itself at +0.47 mm/s, and not at zero. How well it ranks similar crystals hasn't been tested.", "Spin–orbit coupling is left out, which can move the gradients at and beside In and Sb. In our tests it moved some heavy elements' by next to nothing, and Bi's in Bi₂Se₃ by over half.", "Where the asymmetry is near 1, the signs and Vzz's axis say little.", "The remaining notes are on the crystal's structure and ground state.", "Without spin–orbit coupling, a narrow gap in r²SCAN+rVV10 of a compound of Sb, Te, Hg or Tl can be too wide as well as too narrow."], "caution": "Some of these results are doubtful; see the notes after them.", "values": {"sites": {"Sb1": {"isomer_shift_mm_per_s": 1.68, "quadrupole_coupling_mm_per_s": -4.63, "Vzz_1e21_V_per_m2": 10.6, "asymmetry": 0.0, "Vzz_axis": "along b"}, "Sb2": {"isomer_shift_mm_per_s": 0.4, "quadrupole_coupling_mm_per_s": -14.29, "Vzz_1e21_V_per_m2": 32.6, "asymmetry": 0.63, "Vzz_axis": "towards a neighbouring Sb"}, "Sb3": {"isomer_shift_mm_per_s": 0.97, "quadrupole_coupling_mm_per_s": -6.28, "Vzz_1e21_V_per_m2": 14.3, "asymmetry": 0.43, "Vzz_axis": "towards a neighbouring In"}, "Sb4": {"isomer_shift_mm_per_s": 0.52, "quadrupole_coupling_mm_per_s": -12.22, "Vzz_1e21_V_per_m2": 27.9, "asymmetry": 0.33, "Vzz_axis": "towards a neighbouring In"}, "Sb5": {"isomer_shift_mm_per_s": 1.34, "quadrupole_coupling_mm_per_s": 3.49, "Vzz_1e21_V_per_m2": 7.95, "asymmetry": 0.98}}, "mean_isomer_shift_mm_per_s": 0.9}, "structure": {"cell": {"a": 11.833, "b": 12.521, "c": 16.728}, "sites": [["Ca", "4a", 0, 0, 0], ["Ca", "8c", 0.073, 0.2779, 0.0173], ["Ca", "8c", 0.088, 0.2733, 0.3351], ["Ca", "8c", 0.1632, 0.1765, 0.6763], ["Ca", "8c", 0.1836, 0.4431, 0.8039], ["Ca", "8c", 0.1826, 0.447, 0.5463], ["In", "4a", 0, 0, 0.2833], ["Sb", "4b", 0, 0.5, 0.424], ["Sb", "8c", 0.0356, 0.3914, 0.1784], ["Sb", "8c", 0.1352, 0.1189, 0.1705], ["Sb", "8c", 0.1512, 0.1431, 0.8664], ["Sb", "8c", 0.1753, 0.1769, 0.4938]], "relaxed_in": "r²SCAN+rVV10", "starting_structure": "a calculated one from the Materials Project"}, "ground_state": {"method": "r²SCAN+rVV10", "program": "dft", "energy_above_hull_meV_per_atom": 0, "magnetic_order": "none"}, "notes_on_the_results": {"notes": ["At Sb5 the asymmetry is so near 1 that the quadrupole coupling and Vzz have no sign.", "By Löwdin's projections, Sb2's valence shell holds 1.61 s and 3.93 p electrons, of which the p orbital along the axis of Vzz holds 1.02 electrons, and the two across it 1.46 each on average; Sb3's valence shell holds 1.57 s and 4.05 p electrons, of which the p orbital along the axis of Vzz holds 1.20 electrons, and the two across it 1.43 each on average; Sb4's valence shell holds 1.59 s and 3.98 p electrons, of which the p orbital along the axis of Vzz holds 1.09 electrons, and the two across it 1.45 each on average. These counts move charge from anions to cations, so they compare only between sites with like neighbours, and to about 0.03 electron. In our tests such counts followed large changes of a gradient, but not always those of about 10%. In a few test crystals an s electron was worth about −19 mm/s of shift, and a p electron +1."]}, "run_times": {"this_property": ["r²SCAN+rVV10 single point with electric field gradients (42 atoms, 45 k-points): 64 s on 16 vCPUs (AMD EPYC).", "r²SCAN+rVV10 single point (42 atoms, 45 k-points): 2.4 min on 16 vCPUs (AMD EPYC).", "Together these used 55 vCPU-minutes."]}}